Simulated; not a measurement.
{"formula": "CsRbAuSb", "space_group": "P2_1/m", "property": "effective masses", "method": {"name": "r²SCAN+rVV10 without spin–orbit coupling or phonons, as the bare bands' conductivity masses, averaged over each edge's carriers at 300 K", "program": "The DFT code and BoltzTraP2 26.3.1", "known_error": "In our tests against HSE06 with spin–orbit coupling, r²SCAN's mean masses were 8% off for the electrons of 12 semiconductors and 13% off for the holes of nine, which were mostly too light."}, "notes": ["A carrier's mass is the harmonic mean over directions.", "The distance to the next band is the least at one k-point, among the states within 0.1 eV of the edge.", "Spin–orbit coupling on its heavy atoms can change the masses markedly.", "Coordinates of k are in the reciprocal axes of the conventional cell.", "The remaining notes are on the crystal's structure and ground state.", "Without spin–orbit coupling, a narrow gap in r²SCAN+rVV10 of a compound of Sb, Te, Hg or Tl can be too wide as well as too narrow."], "caution": "Some of these results are doubtful; see the notes after them.", "structure": {"cell": {"a": 6.425, "b": 6.957, "c": 7.38, "beta": 110.24}, "sites": [["Cs", "2e", 0.4629, 0.25, 0.8553], ["Rb", "2e", 0.8152, 0.25, 0.5404], ["Au", "2a", 0, 0, 0], ["Sb", "2e", 0.2109, 0.25, 0.2726]], "relaxed_in": "r²SCAN+rVV10", "starting_structure": "a calculated one from the Open Quantum Materials Database"}, "values": {"electron_mass_mₑ": 0.52, "electron_masses_by_direction_mₑ": {"along b": 0.35, "at 6° from a": 0.52, "at 6° from the normal to the ab plane": 1.0}, "electron_density_of_states_mass_mₑ": 0.57, "effective_density_of_conduction_states_at_300_K_per_cm3": 1.1e+19, "conduction_bottom_at": "zone-boundary point k = (0, 0, 0.5)", "distance_to_the_next_conduction_band_eV": 0.46, "hole_mass_mₑ": 2.1, "hole_masses_by_direction_mₑ": {"at 2° from a": 1.3, "along b": 1.7, "at 2° from the normal to the ab plane": 13}, "hole_density_of_states_mass_mₑ": 2.5, "effective_density_of_valence_states_at_300_K_per_cm3": 1e+20, "valence_top_at": "Γ", "distance_to_the_next_valence_band_eV": 0.71}, "ground_state": {"method": "r²SCAN+rVV10", "program": "dft", "energy_above_hull_meV_per_atom": 0, "magnetic_order": "none"}, "notes_on_the_results": {"notes": ["HSE06 puts the conduction bottom at Γ, so the electrons' masses may differ from these."]}, "run_times": {"this_property": ["r²SCAN+rVV10 single point with band energies, 5 runs (8 atoms, 36 k-points): from 7 s (bands at 261 k-points) to 25 s (bands at 278 k-points) on 16 vCPUs, summing to 78 s.", "r²SCAN+rVV10 single point with band energies (8 atoms, 36 k-points, bands at 48 k-points): 27 s on 4 vCPUs (Intel Xeon).", "BoltzTraP2, band interpolation and Boltzmann transport (8 atoms, 3 bands, 625 irreducible k-points): 23 s on 4 vCPUs (AMD EPYC).", "Together these used 24 vCPU-minutes."]}}